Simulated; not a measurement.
{"subject": "4H-SiC with Al on 2.08% of the C sites (1.0×10²¹ cm⁻³)", "series": ["Dopants on 2.08% of the C sites of 4H-SiC (1.0×10²¹ cm⁻³)", "Al on C in 4H-SiC"], "host": {"name": "4H-SiC", "space_group": "P6_3mc", "conventional_vectors_ang": {"a": [1.539, -2.665, 0.0], "b": [-3.078, 0.0, 0.0], "c": [0.0, 0.0, -10.077]}, "about": "Its lattice was relaxed beforehand in our DFT code, with r²SCAN.", "conduction_edge_at": "M", "valence_edge_at": "Γ"}, "cell": {"about": "One neutral dopant in a periodic cell with the undoped lattice, so the dopants form an ordered array, all of them substitutional, with no pairs, clusters or compensating defects. It doesn't show whether so much can be dissolved, or how much of it would be active in a real sample. In particular, one neutral dopant can't form a negative DX centre by taking another's electron.", "formula": "Si48C47Al", "nearest_dopants_apart_ang": 10.1, "vectors_ang": [[0.0, 0.0, -10.077], [-9.233, -5.331, 0.0], [-9.233, 5.331, 0.0]]}, "structure": {"method": "r²SCAN in VASP 6.6.1 (our patched build), on a k-mesh of 3×3×3, through Γ, with our own optimiser. PBEsol first relaxed 12 starts with no symmetry in a cell of 72 atoms: the dopant on each of the 2 distinct sites, and on the best one or two, with its neighbours moved out or in, with a bond broken in either of two ways, and shaken. r²SCAN then relaxed the lowest few there, each with the symmetry that it nearly had, and the best once more with no symmetry and a bond stretched. The lowest, and up to three others that might be lower at this concentration, were then relaxed in this cell. A form with less symmetry is taken only if it's lower by about 0.03 eV. In r²SCAN, a dopant whose valence differs from the replaced atom's began with a moment, and unless one is given lost it, or was lower without it. A hybrid's own relaxation, which wasn't run, might trap a carrier that this leaves free.", "site": "C 2b, beside 4 Si (hexagonal)", "point_group": "3m", "keeps_the_site's_symmetry": true, "dopant's_move_ang": 0.02, "bonds_ang": ["Si 2.197", "Si 2.210", "Si 2.210", "Si 2.210"], "moment_bohr_magnetons": 1.0, "the_replaced_atom's_bonds_ang": ["Si 1.883", "Si 1.883", "Si 1.883", "Si 1.895"], "atoms_near_the_dopant_ang": ["Al 0.000 0.000 0.000", "Si 0.000 0.000 -2.197", "Si 1.793 1.035 0.775", "Si -1.793 1.035 0.775", "Si 0.000 -2.070 0.775", "C -3.154 0.004 0.015", "C 1.574 -2.733 0.015", "C -1.574 -2.733 0.015", "C 1.580 2.730 0.015", "C -1.580 2.730 0.015", "C 3.154 0.004 0.015", "C 1.592 0.919 -2.596", "C -1.592 0.919 -2.596", "C 0.000 -1.839 -2.596", "C 1.587 0.916 2.622", "C -1.587 0.916 2.622", "C 0.000 -1.833 2.622", "Si 3.073 -1.774 0.643", "Si -3.073 -1.774 0.643", "Si 0.000 3.548 0.643", "Si 1.552 2.663 -1.886", "Si -1.552 2.663 -1.886", "Si -3.082 0.012 -1.886", "Si 1.530 -2.675 -1.886", "Si -1.530 -2.675 -1.886", "Si 3.082 0.012 -1.886", "Si 1.547 -0.893 3.171", "Si -1.547 -0.893 3.171", "Si 0.000 1.786 3.171"], "other_forms": [{"energy_over_it_eV": 0.01, "site": "C 2a, beside 4 Si (quasi-cubic)", "point_group": "3m", "keeps_the_site's_symmetry": true, "dopant's_move_ang": 0.03, "bonds_ang": ["Si 2.194", "Si 2.205", "Si 2.205", "Si 2.205"], "moment_bohr_magnetons": 1.0}], "notes": ["Another site or form lies close, and the other methods might prefer it."]}, "lattice_strain": {"method": "r²SCAN in VASP 6.6.1 (our patched build): the doped cell's stress, less the undoped cell's and corrected for the plane waves' cutoff and the forces left on its atoms, over the host's stiffness. This is the strain that would free the cell, to first order, averaged over the dopant's orientations. It includes the free carriers' own effect. The bands below are at the undoped lattice, and the gap's further change is the undoped host's under this strain, in r²SCAN.", "known_error": "Against measured lattices, for 17 dopants in Si, Ge, diamond, GaAs, GaSb and two oxides, the median error in the strain over the dopants' density was 0.25 Å³, or 9%, with every sign right, which passed our check. In those oxides, Nb's in SrTiO₃ was 1% too large, and Sn's in In₂O₃ 37% too small. It has no layered host.", "mean_linear_strain_percent": 0.631, "by_axis_percent": {"across c": 0.56, "along c": 0.773}, "linear_strain_over_the_dopants'_density_ang3": 6.26, "gap's_further_change_eV": -0.022}, "bands": {"method": "Each method is a self-consistent run in VASP 6.6.1 (our patched build) on the structure above, with a Gaussian smearing of 0.08 eV and no spin–orbit coupling. Our own script unfolds its orbitals by projecting them on the host's Bloch states. A doped cell's band edge is where most of the weight of the host's edge state has gone, so the dopant's own states may lie in the gap beyond it. Where the dopant splits degenerate states, an edge or valley is the mean of those that fold onto one k-point of the cell. Changes are from the same cell with no dopant, and an edge's own shift is against the mean potential at the cores of the host's atoms beyond the dopant's neighbours. A share on an atom is that of the weight within all the atoms' spheres. Carriers count as free where over half of their orbital (or 35%, if that gives a whole number of them) lies on the host's few states nearest the edge, or nearly all on its nearest dozen, and the edge itself holds some. Two filled orbitals that share one such state evenly count as one. The plane waves reach 430 eV, with the PAW files Al_GW, C_GW and Si_GW. Levels are from the doped cell's valence edge, and their ranges are over the k-points that were run. The dopant's own are the states with over a quarter of their weight on it, within the energies that were looked at. For these levels, an edge that isn't well defined is taken as the undoped cell's, aligned by the potential at the cores, or, in a cell with no free carriers or partly filled band, as its lowest empty level, if that is higher.", "known_error": "Which of a dopant's carriers are bound, and its own levels, weren't checked against measurements, and one dopant in a cell can't be a mixture of charge states. Mo on 6.25% of In₂O₃'s In sites has no free electrons here in HSE06, though measured Mo-doped films have 2 to 5×10²⁰ cm⁻³. In our tests on F in ZnO and Al in Si, a cutoff of 620 eV with finer grids moved the meta-GGAs' change of gap, Fermi level and mass by at most 1%. For Al in 54 atoms of Si, a finer k-mesh moved HSE06's by 3%, 1% and under 1%. The array's shape matters. For 147 dopants in two shapes of cell, scaled to one concentration, r²SCAN's change of gap differed by a median of 0.012 eV (28% of it), and for one in ten by over 0.04 eV, or more than its own size.", "HSE06, a screened hybrid": {"k_mesh": "2×2×2, shifted off Γ", "spin": "It was started with a moment, and the array's moments are all parallel. An edge's level is the two spins' mean.", "outcome": "It gives no free carriers to the host's bands. The Fermi level lies in a partly filled band of the dopant's own making.", "moment_bohr_magnetons": {"cell": 1.0, "in_the_dopant's_sphere": 0.14, "in_its_neighbours'": 0.2}, "undoped_gap_eV": 3.136, "conduction_edge": {"shift_eV": -0.009, "weight_kept_percent": 96, "on_the_dopant_percent": 1.9, "split_in_the_minority_spin_between": [{"shift_eV": -0.111, "weight_percent": 28}, {"shift_eV": 0.039, "weight_percent": 66}], "minority_spin_over_majority_eV": 0.012}, "valence_edge": {"note": "It isn't well defined, since the dopant spreads its weight over levels that lie well apart.", "split_in_the_majority_spin_between": [{"shift_eV": -0.211, "weight_percent": 71}, {"shift_eV": 0.94, "weight_percent": 22}]}, "valence_band_at_the_level_that_one_hole_for_each_dopant_would_reach": {"slope_over_the_undoped_band's": 0.8, "at_each_pair_of_k_points": [0.88, 0.74], "with_only_the_seven_nearest_put_down_to_the_array": 0.79, "with_the_array's_own_slowing": 0.66, "weight_kept_percent": 75, "on_the_dopant_percent": 0.5, "mostly_in_its_shell": "p", "on_the_replaced_atom_when_undoped_percent": 1.6}, "impurity_bands_in_the_gap": [{"spin": "majority", "mean_eV": 0.84, "range_eV": [0.77, 0.94], "filled_percent": 100, "on_the_dopant_percent": 19, "on_its_neighbours_percent": 29, "can_hold_electrons": 3}, {"spin": "minority", "mean_eV": 0.94, "range_eV": [0.91, 0.95], "filled_percent": 100, "on_the_dopant_percent": 20, "on_its_neighbours_percent": 31, "can_hold_electrons": 1}, {"spin": "minority", "mean_eV": 1.56, "range_eV": [1.48, 1.64], "filled_percent": 50, "on_the_dopant_percent": 21, "on_its_neighbours_percent": 32, "can_hold_electrons": 2}], "energies_looked_at_eV": [-1.3, 6.6]}, "r²SCAN, a meta-GGA": {"k_mesh": "5×5×5, through Γ", "spin": "It was started with a moment, and the array's moments are all parallel. An edge's level is the two spins' mean.", "outcome": "It gives no free carriers to the host's bands. The Fermi level lies in a partly filled band of the dopant's own making.", "moment_bohr_magnetons": {"cell": 1.0, "in_the_dopant's_sphere": 0.14, "in_its_neighbours'": 0.19}, "undoped_gap_eV": 2.605, "conduction_edge": {"shift_eV": -0.006, "weight_kept_percent": 95, "on_the_dopant_percent": 2.0, "split_in_the_minority_spin_between": [{"shift_eV": -0.106, "weight_percent": 28}, {"shift_eV": 0.044, "weight_percent": 65}], "minority_spin_over_majority_eV": 0.015}, "valence_edge": {"note": "It isn't well defined, since the dopant spreads its weight over levels that lie well apart.", "split_in_the_majority_spin_between": [{"shift_eV": -0.202, "weight_percent": 72}, {"shift_eV": 0.917, "weight_percent": 22}]}, "valence_band_at_the_level_that_one_hole_for_each_dopant_would_reach": {"slope_over_the_undoped_band's": 0.79, "at_each_pair_of_k_points": [0.87, 0.74], "with_only_the_seven_nearest_put_down_to_the_array": 0.79, "with_the_array's_own_slowing": 0.65, "weight_kept_percent": 75, "on_the_dopant_percent": 0.6, "mostly_in_its_shell": "p", "on_the_replaced_atom_when_undoped_percent": 1.6}, "impurity_bands_in_the_gap": [{"spin": "majority", "mean_eV": 0.82, "range_eV": [0.73, 0.92], "filled_percent": 100, "on_the_dopant_percent": 19, "on_its_neighbours_percent": 29, "can_hold_electrons": 3}, {"spin": "minority", "mean_eV": 0.87, "range_eV": [0.84, 0.88], "filled_percent": 100, "on_the_dopant_percent": 20, "on_its_neighbours_percent": 31, "can_hold_electrons": 1}, {"spin": "minority", "mean_eV": 1.25, "range_eV": [1.16, 1.33], "filled_percent": 50, "on_the_dopant_percent": 20, "on_its_neighbours_percent": 31, "can_hold_electrons": 2}], "energies_looked_at_eV": [-1.3, 6.1]}, "TASK, a meta-GGA made for band gaps": {"k_mesh": "5×5×5, through Γ", "spin": "It was started with a moment, and the array's moments are all parallel. An edge's level is the two spins' mean.", "outcome": "It gives no free carriers to the host's bands. The Fermi level lies in a partly filled band of the dopant's own making.", "moment_bohr_magnetons": {"cell": 1.0, "in_the_dopant's_sphere": 0.15, "in_its_neighbours'": 0.2}, "undoped_gap_eV": 2.954, "conduction_edge": {"shift_eV": -0.016, "weight_kept_percent": 96, "on_the_dopant_percent": 2.0, "split_in_the_minority_spin_between": [{"shift_eV": -0.134, "weight_percent": 29}, {"shift_eV": 0.045, "weight_percent": 65}], "minority_spin_over_majority_eV": 0.019}, "valence_edge": {"note": "It isn't well defined, since the dopant spreads its weight over levels that lie well apart.", "split_in_the_majority_spin_between": [{"shift_eV": -0.208, "weight_percent": 72}, {"shift_eV": 1.012, "weight_percent": 22}]}, "valence_band_at_the_level_that_one_hole_for_each_dopant_would_reach": {"slope_over_the_undoped_band's": 0.79, "at_each_pair_of_k_points": [0.87, 0.73], "with_only_the_seven_nearest_put_down_to_the_array": 0.79, "with_the_array's_own_slowing": 0.65, "weight_kept_percent": 75, "on_the_dopant_percent": 0.5, "mostly_in_its_shell": "p", "on_the_replaced_atom_when_undoped_percent": 1.6}, "impurity_bands_in_the_gap": [{"spin": "majority", "mean_eV": 0.9, "range_eV": [0.82, 1.01], "filled_percent": 100, "on_the_dopant_percent": 19, "on_its_neighbours_percent": 29, "can_hold_electrons": 3}, {"spin": "minority", "mean_eV": 0.97, "range_eV": [0.94, 0.98], "filled_percent": 100, "on_the_dopant_percent": 19, "on_its_neighbours_percent": 31, "can_hold_electrons": 1}, {"spin": "minority", "mean_eV": 1.38, "range_eV": [1.29, 1.45], "filled_percent": 50, "on_the_dopant_percent": 20, "on_its_neighbours_percent": 31, "can_hold_electrons": 2}], "energies_looked_at_eV": [-1.4, 6.4]}, "LAK, a meta-GGA made for gaps and bonding": {"k_mesh": "5×5×5, through Γ", "spin": "It was started with a moment, and the array's moments are all parallel. An edge's level is the two spins' mean.", "outcome": "It gives no free carriers to the host's bands. The Fermi level lies in a partly filled band of the dopant's own making.", "moment_bohr_magnetons": {"cell": 1.0, "in_the_dopant's_sphere": 0.15, "in_its_neighbours'": 0.2}, "undoped_gap_eV": 3.008, "conduction_edge": {"shift_eV": -0.028, "weight_kept_percent": 96, "on_the_dopant_percent": 2.0, "split_in_the_minority_spin_between": [{"shift_eV": -0.174, "weight_percent": 28}, {"shift_eV": 0.039, "weight_percent": 65}], "minority_spin_over_majority_eV": 0.015}, "valence_edge": {"note": "It isn't well defined, since the dopant spreads its weight over levels that lie well apart.", "split_in_the_majority_spin_between": [{"shift_eV": -0.201, "weight_percent": 72}, {"shift_eV": 0.958, "weight_percent": 22}]}, "valence_band_at_the_level_that_one_hole_for_each_dopant_would_reach": {"slope_over_the_undoped_band's": 0.8, "at_each_pair_of_k_points": [0.87, 0.74], "with_only_the_seven_nearest_put_down_to_the_array": 0.79, "with_the_array's_own_slowing": 0.66, "weight_kept_percent": 75, "on_the_dopant_percent": 0.6, "mostly_in_its_shell": "p", "on_the_replaced_atom_when_undoped_percent": 1.6}, "impurity_bands_in_the_gap": [{"spin": "majority", "mean_eV": 0.87, "range_eV": [0.78, 0.96], "filled_percent": 100, "on_the_dopant_percent": 20, "on_its_neighbours_percent": 30, "can_hold_electrons": 3}, {"spin": "minority", "mean_eV": 0.93, "range_eV": [0.91, 0.95], "filled_percent": 100, "on_the_dopant_percent": 20, "on_its_neighbours_percent": 31, "can_hold_electrons": 1}, {"spin": "minority", "mean_eV": 1.33, "range_eV": [1.24, 1.4], "filled_percent": 50, "on_the_dopant_percent": 21, "on_its_neighbours_percent": 32, "can_hold_electrons": 2}], "energies_looked_at_eV": [-1.3, 6.5]}, "agreement": "The methods agree on the number of free carriers."}, "run_times": ["PBEsol relaxation of a doped cell in VASP, 12 runs (72 atoms): 144 to 436 s each on 8 vCPUs (AMD EPYC, Intel Xeon).", "r²SCAN relaxation of a doped cell in VASP, 5 runs (72 to 96 atoms): 792 to 2,808 s each on 32 vCPUs (AMD EPYC).", "r²SCAN stress of the doped cell in VASP (96 atoms): 1,514 s on 32 vCPUs (Intel Xeon).", "r²SCAN stress of the undoped cell in VASP (96 atoms): 1,044 s on 32 vCPUs (AMD EPYC).", "r²SCAN bands of the doped cell in VASP (96 atoms): 2,360 s on 32 vCPUs (AMD EPYC).", "r²SCAN bands of the undoped cell in VASP (96 atoms): 887 s on 32 vCPUs (AMD EPYC).", "TASK bands of the doped cell in VASP (96 atoms): 1,373 s on 32 vCPUs (AMD EPYC).", "TASK bands of the undoped cell in VASP (96 atoms): 1,209 s on 32 vCPUs (Intel Xeon).", "LAK bands of the doped cell in VASP (96 atoms): 1,522 s on 32 vCPUs (AMD EPYC).", "LAK bands of the undoped cell in VASP (96 atoms): 671 s on 32 vCPUs (AMD EPYC).", "HSE06 bands of the doped cell in VASP (96 atoms): 4,136 s on 32 vCPUs (AMD EPYC).", "HSE06 bands of the undoped cell in VASP (96 atoms): 3,278 s on 32 vCPUs (AMD EPYC)."]}